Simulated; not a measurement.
{"formula": "Mg14ZrSn", "space_group": "Amm2", "property": "plasma frequency and Fermi velocity", "method": {"name": "r²SCAN", "program": "The DFT code and BoltzTraP2 26.3.1", "known_error": "In our tests on 28 metals, its plasma frequencies missed the measured ones by 13% in the median and were mostly too high, most of all in the magnets Fe and FeSn, at 1.7 and 2.6 times the measured."}, "notes": ["BoltzTraP2 interpolated the bands from 1799 irreducible k-points. The sums over the Fermi surface are at 300 K, without spin–orbit coupling. The plasma frequency is Drude's, unscreened. All electrons are taken to have one mean free path λ, which isn't calculated. Correlations that make electrons heavier are left out."], "caution": "The crystal's structure or ground state is in some doubt; see the notes after the results.", "values": {"plasma_frequency_eV": 3.96, "rms_fermi_velocity_1e5_m_per_s": 5.54, "resistivity_times_mean_free_path_1e-16_ohm_m2": 18.8, "lowest_plasma_frequency_eV": 3.33, "highest_plasma_frequency_eV": 4.31, "resistivity_times_mean_free_path_along_best_axis_1e-16_ohm_m2": 16.4, "resistivity_times_mean_free_path_along_worst_axis_1e-16_ohm_m2": 23.3}, "structure": {"cell": {"a": 10.335, "b": 6.223, "c": 11.123}, "sites": [["Mg", "2a", 0, 0, 0], ["Mg", "2a", 0, 0, 0.5004], ["Mg", "4c", 0.2488, 0, 0.1612], ["Mg", "4c", 0.2515, 0, 0.6632], ["Mg", "4d", 0, 0.2509, 0.2499], ["Mg", "4e", 0.5, 0.2475, 0.2503], ["Mg", "8f", 0.2489, 0.2455, 0.9131], ["Zr", "2b", 0.5, 0, 1.0013], ["Sn", "2b", 0.5, 0, 0.4982]], "relaxed_in": "r²SCAN", "starting_structure": "a calculated one from the Alexandria database"}, "ground_state": {"method": "r²SCAN", "program": "dft", "energy_above_hull_meV_per_atom": 55, "magnetic_order": "none"}, "notes_on_the_results": {"notes": ["The plasma frequency is 4.31 eV along b, 4.17 along c and 3.33 along a, with a root mean square of 3.96. On their own k-mesh, these sums have 0.44 states per eV and atom at the Fermi level.", "The resistivity times λ is 16.4 × 10⁻¹⁶ Ω m² along b, 17.9 along c and 23.3 along a, with a harmonic mean of 18.8.", "The remaining notes are on the crystal's structure and ground state.", "Learned potentials relaxed some other structures of this formula and put them higher, and DFT didn't calculate them, so one may still be lower."]}, "run_times": {"this_property": ["r²SCAN single point with band energies, 9 runs (16 atoms, 120 k-points): from 11 s (bands at 52 k-points) to 1.8 min (bands at 1,799 k-points) on 16 vCPUs, summing to 6.6 min.", "BoltzTraP2, band interpolation and Boltzmann transport, 5 runs (16 atoms): from 4 s (8 bands, 52 irreducible k-points) to 19 s (9 bands, 1,799 irreducible k-points) on 4 vCPUs (AMD EPYC), summing to 40 s.", "Together these used 1.8 vCPU-hours."]}}